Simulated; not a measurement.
{"material": "amorphous Sb₁₁Te₆₉Se₁₁S₉", "nominal_atomic_percent": {"S": 9.0, "Sb": 11.0, "Se": 11.0, "Te": 69.0}, "how_its_cells_were_made": "A learned potential (a NEP) cooled 6 melts of about 100 atoms (starting temperature 1200 K) at 0.7 to 2.1 K/ps, under 0.3 GPa, and another, PET-MAD, annealed them. VASP, in r²SCAN+rVV10 without spin, then relaxed each glass's atoms and volume at 0 K. The melts were cooled under a load, which was chosen to bring six trial glasses near their measured densities. So fast a quench leaves more disorder than a real glass has, and the composition may really crystallise or unmix.", "cell": "Number 5 of 5. One cell's values scatter about the glass's.", "atoms_in_the_cell": {"S": 9, "Sb": 10, "Se": 11, "Te": 68}, "structure": {"method": "A learned potential's quench, last relaxed in r²SCAN+rVV10 by our DFT code.", "cubic_cell_side_angstrom": 14.929, "positions_angstrom": {"S": [[0.52, 3.03, 1.71], [6.37, 11.16, 2.06], [6.36, 4.9, 8.53], [10.04, 2.7, 10.64], [7.73, 8.47, 3.69], [10.36, 3.12, 14.07], [9.35, 6.29, 9.56], [4.35, 1.62, 3.11], [3.2, 1.99, 6.24]], "Sb": [[5.8, 6.01, 2.34], [4.92, 2.47, 0.88], [10.41, 1.15, 12.55], [5.91, 10.07, 4.2], [3.22, 3.51, 4.23], [8.4, 5.74, 7.36], [9.83, 4.63, 12.22], [0.91, 2.62, 6.97], [6.91, 6.41, 10.43], [8.18, 9.5, 1.46]], "Se": [[14.48, 12.73, 3.61], [7.29, 3.6, 1.1], [4.97, 12.7, 13.53], [4.06, 14.86, 13.78], [2.38, 4.74, 7.49], [6.48, 8.55, 7.43], [3.77, 4.8, 1.23], [6.55, 7.98, 14.75], [7.44, 0.74, 12.32], [13.11, 1.04, 11.85], [7.18, 4.66, 12.38]], "Te": [[10.17, 13.63, 10.12], [9.59, 6.45, 0.87], [12.55, 2.53, 4.43], [6.88, 0.19, 8.29], [12.46, 6.23, 1.26], [0.09, 1.6, 3.59], [5.55, 5.03, 4.95], [0.89, 5.52, 13.63], [0.62, 6.73, 1.57], [0.34, 6.45, 4.37], [3.63, 3.17, 12.4], [14.48, 9.61, 6.25], [8.21, 9.98, 11.28], [11.32, 10.75, 13.75], [14.68, 10.19, 12.89], [5.86, 9.57, 12.89], [2.66, 7.88, 5.0], [12.87, 4.91, 7.77], [3.0, 7.26, 13.02], [11.42, 10.87, 10.15], [9.29, 5.02, 3.32], [12.07, 7.69, 7.78], [1.0, 1.33, 9.52], [1.17, 10.72, 4.25], [12.99, 4.07, 10.37], [12.98, 0.1, 0.75], [13.27, 13.63, 12.88], [14.36, 2.17, 14.5], [13.95, 12.12, 10.45], [10.42, 8.11, 13.22], [2.11, 12.9, 10.87], [9.88, 12.12, 2.61], [7.15, 14.56, 1.81], [0.46, 9.5, 0.73], [3.09, 13.79, 6.57], [7.42, 10.62, 8.33], [12.88, 6.79, 13.46], [8.89, 13.15, 0.15], [5.06, 11.84, 9.5], [7.51, 12.24, 5.67], [8.67, 1.86, 2.57], [12.65, 11.71, 6.38], [11.12, 0.2, 4.02], [3.36, 11.17, 14.92], [9.61, 3.15, 6.84], [10.57, 14.33, 6.73], [3.29, 12.87, 2.13], [7.29, 1.85, 6.11], [3.87, 8.26, 2.55], [11.42, 6.16, 4.75], [7.03, 2.24, 10.26], [2.34, 10.2, 11.75], [3.43, 7.9, 8.7], [0.58, 13.27, 1.24], [12.72, 0.49, 8.08], [4.19, 1.81, 10.09], [3.28, 11.14, 7.53], [7.88, 13.01, 11.61], [3.79, 5.84, 10.74], [5.39, 13.87, 4.88], [1.59, 14.45, 13.15], [11.74, 8.58, 3.41], [10.47, 10.2, 5.39], [14.88, 14.31, 6.65], [12.28, 11.23, 1.46], [13.19, 8.46, 10.16], [0.76, 3.69, 11.13], [0.94, 6.76, 8.21]]}}, "density": {"method": "The volume that VASP's r²SCAN+rVV10 gave after the learned potential's quench.", "known_error": "It was about 4% under the measured density in 32 chalcogenide glasses and films.", "g_per_cm3": 5.52}, "thermal_conductivity": {"method": "Calculated by the harmonic theory of Allen and Feldman, in r²SCAN+rVV10 without spin, by our plane-wave PAW DFT code. That relaxed the cell's atoms again at its volume, to 0.003 eV/Å, and found its force constants by perturbation theory, at 300 eV and Γ. They were interpolated to 4×4×4 wavevectors. The long-ranged forces of the Born charges are left out in this cell, where the filled and empty levels at that k-point, which may be a defect's, lie within 0.5 eV, and the levels there are smeared by 0.05 eV. A mode's diffusivity sums its couplings to the others by the heat flux, and we gave that sum's delta function a Gaussian's standard deviation of 0.27 meV, which is four spacings of the lower half of the modes. The modes have Bose–Einstein statistics, and the structure is frozen at every temperature. Anharmonicity, the long free paths of sound waves, any electrons' heat and a film's interfaces are left out.", "known_error": "It usually reads low, and it failed its check on changes. For about 35 chalcogenide glasses and films at room temperature, it gave a median of about 0.75 of the measured value, and 0.6 to 1.15 for eight in ten. Most bulk selenides read about 0.7, as did Ge₂Sb₂Te₅, the best-measured film, while one laboratory's films and two Te-rich glasses mostly read high. It followed the changes among bulk Ge–Ga–Se glasses, but among like tellurides it did worse than assuming none. Other temperatures are unchecked, and many such glasses soften or crystallise below 600 K.", "at_300_k_w_per_m_k": 0.135, "along_x_y_and_z_at_300_k_w_per_m_k": [0.144, 0.139, 0.121], "by_temperature_w_per_m_k": {"100 K": 0.128, "150 K": 0.132, "200 K": 0.134, "250 K": 0.134, "300 K": 0.135, "400 K": 0.135, "500 K": 0.135, "600 K": 0.135}}, "notes_on_the_results": {"remarks": ["1 of the 6 melts showed Bragg peaks at first, and ended amorphous only when cooled again, faster.", "One melt gave no relaxation. The relaxation stalled."]}, "run_times": ["r²SCAN+rVV10 relaxation, perturbation theory and Allen–Feldman sums in our DFT code (98 atoms): 1,115 s on 16 vCPUs (AMD EPYC)."]}